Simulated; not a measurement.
{"series": "Wet etching by HF, with 3 further water molecules: Si(NH₂)₃ bound to SiH₃ through a bridge", "what_changes": "the bridge", "about": "These values are gathered from the members' own records, and the series may have further members that aren't given here. A pair of members is compared in the methods that have both. The methods disagree on it if two put it in opposite orders, each by more than any stated margin, and it's otherwise too close to tell if one is within that margin. Signs are counted likewise. A percentage is null where the mean size is within the margin. Agreement between methods doesn't show that they're right.", "quantities": [{"quantity": "the free-energy barrier at 25 °C, in kJ/mol, as the largest rise from the separate reactants, their complex or an intermediate", "methods_and_checks": ["Each cluster is a free molecule, whose name gives the bond that breaks after a dash, or as atoms 1 and 2 of its SMILES, and one step's rate isn't a film's etch rate. The functionals' values are def2-TZVPD single points by PySCF 2.15.1, in SMD water unless another continuum is named, on B3LYP-D4's structures, which a learned potential proposed, and with B3LYP-D4's vibrations. Any CCSD(T) is Psi4 1.11's DLPNO, with MP2's correction to the basis limit and ωB97M-V's solvation. The separate reactants are the cluster alone, and the etchant with its waters, each at 1 mol/L but for water, which is pure. Every method's barrier is along the path whose top is the lowest found by ωB97M-V, though it may start from a minimum beside that path, and every method's highest free energy is on that same path, which needn't be the lowest by the other methods. These calculations missed their check against measurements. ωB97M-V's barriers are 13 kJ/mol (17%) off on average for molecules in water, and order 49 of 53 clearly different pairs rightly, but its differences are about as far off as the measured ones are large. Against films' etch rates it's 27 kJ/mol (30%) off for Si, Ge and their compounds, and 44 (54%) too low for metals' oxides. It orders only 24 of 35 clear pairs of films rightly, and wrongly makes nitride faster than silica in dilute HF, and Ge slower than Si in H₂O₂."]}, {"quantity": "the path's highest free energy above the separate reactants at 25 °C, in kJ/mol", "methods_and_checks": ["Each cluster is a free molecule, whose name gives the bond that breaks after a dash, or as atoms 1 and 2 of its SMILES, and one step's rate isn't a film's etch rate. The functionals' values are def2-TZVPD single points by PySCF 2.15.1, in SMD water unless another continuum is named, on B3LYP-D4's structures, which a learned potential proposed, and with B3LYP-D4's vibrations. Any CCSD(T) is Psi4 1.11's DLPNO, with MP2's correction to the basis limit and ωB97M-V's solvation. The separate reactants are the cluster alone, and the etchant with its waters, each at 1 mol/L but for water, which is pure. Every method's barrier is along the path whose top is the lowest found by ωB97M-V, though it may start from a minimum beside that path, and every method's highest free energy is on that same path, which needn't be the lowest by the other methods. These calculations missed their check against measurements. ωB97M-V's barriers are 13 kJ/mol (17%) off on average for molecules in water, and order 49 of 53 clearly different pairs rightly, but its differences are about as far off as the measured ones are large. Against films' etch rates it's 27 kJ/mol (30%) off for Si, Ge and their compounds, and 44 (54%) too low for metals' oxides. It orders only 24 of 35 clear pairs of films rightly, and wrongly makes nitride faster than silica in dilute HF, and Ge slower than Si in H₂O₂."], "members": [{"member": "Si(NH₂)₃–OSiH₃", "ωB97M-V": 30.6, "PBE0-D3(BJ)": 29.9, "r²SCAN-D4": 25.3, "LC-ωPBE-D3(BJ)": 27.7, "CCSD(T)": 38.5, "ωB97M-V in C-PCM": 37.0}, {"member": "Si(NH₂)₃–NHSiH₃", "ωB97M-V": 12.2, "PBE0-D3(BJ)": 12.6, "r²SCAN-D4": 5.3, "LC-ωPBE-D3(BJ)": 8.5, "CCSD(T)": 17.4, "ωB97M-V in C-PCM": 23.1}, {"member": "Si(NH₂)₃–N(SiH₃)₂", "ωB97M-V": 23.9, "PBE0-D3(BJ)": 22.8, "r²SCAN-D4": 10.9, "LC-ωPBE-D3(BJ)": 21.0, "CCSD(T)": 32.4, "ωB97M-V in C-PCM": 32.0}, {"member": "Si(NH₂)₃–CH₂SiH₃", "ωB97M-V": 71.7, "PBE0-D3(BJ)": 72.0, "r²SCAN-D4": 60.8, "LC-ωPBE-D3(BJ)": 81.0, "ωB97M-V in C-PCM": 79.7}], "agreement": {"margin": 4.0, "all methods": {"on_each_member's_sign": {"agree": 4, "disagree": 0}, "on_each_pair's_order": {"agree": 6, "disagree": 0}}, "PBE0-D3(BJ) against ωB97M-V": {"on_each_member's_sign": {"agree": 4, "disagree": 0}, "on_each_pair's_order": {"agree": 6, "disagree": 0}, "mean_difference": -0.275, "mean_absolute_difference_as_percent_of_the_mean_size": 1.8, "mean_absolute_difference_in_changes_between_members_as_percent_of_their_mean_size": 3.0}, "r²SCAN-D4 against ωB97M-V": {"on_each_member's_sign": {"agree": 4, "disagree": 0}, "on_each_pair's_order": {"agree": 6, "disagree": 0}, "mean_difference": -9.03, "mean_absolute_difference_as_percent_of_the_mean_size": 26.1, "mean_absolute_difference_in_changes_between_members_as_percent_of_their_mean_size": 14.6}, "LC-ωPBE-D3(BJ) against ωB97M-V": {"on_each_member's_sign": {"agree": 4, "disagree": 0}, "on_each_pair's_order": {"agree": 6, "disagree": 0}, "mean_difference": -0.05, "mean_absolute_difference_as_percent_of_the_mean_size": 13.6, "mean_absolute_difference_in_changes_between_members_as_percent_of_their_mean_size": 21.1}, "ωB97M-V in C-PCM against ωB97M-V": {"on_each_member's_sign": {"agree": 4, "disagree": 0}, "on_each_pair's_order": {"agree": 6, "disagree": 0}, "mean_difference": 8.35, "mean_absolute_difference_as_percent_of_the_mean_size": 24.1, "mean_absolute_difference_in_changes_between_members_as_percent_of_their_mean_size": 7.3}, "CCSD(T) against ωB97M-V": {"on_each_member's_sign": {"agree": 3, "disagree": 0}, "on_each_pair's_order": {"agree": 3, "disagree": 0}, "mean_difference": 7.2, "mean_absolute_difference_as_percent_of_the_mean_size": 32.4, "mean_absolute_difference_in_changes_between_members_as_percent_of_their_mean_size": 17.9}}}, {"quantity": "the free energy of the whole reaction with the neutral reagent, between separate molecules with no explicit water at 25 °C, in kJ/mol", "methods_and_checks": ["Each cluster is a free molecule, whose name gives the bond that breaks after a dash, or as atoms 1 and 2 of its SMILES, and one step's rate isn't a film's etch rate. The functionals' values are def2-TZVPD single points by PySCF 2.15.1, in SMD water unless another continuum is named, on B3LYP-D4's structures, which a learned potential proposed, and with B3LYP-D4's vibrations. Any CCSD(T) is Psi4 1.11's DLPNO, with MP2's correction to the basis limit and ωB97M-V's solvation. The separate reactants are the cluster alone, and the etchant with its waters, each at 1 mol/L but for water, which is pure.", "Against eight measured equilibria, ωB97M-V's net reactions are 28 kJ/mol (109%) too favourable for the four in which HF replaces a borate's OH, and 6 (47%) off on average for the rest.", "Against the NBS tables (Wagman et al., J. Phys. Chem. Ref. Data 11, Suppl. 2, 1982), ωB97M-V in SMD hydrates a lone HF 14 kJ/mol (43%) too weakly, and a water 4 kJ/mol (16%) too strongly, which by itself makes the side with HF too high."], "members": [{"member": "Si(NH₂)₃–OSiH₃", "ωB97M-V": -39.3, "PBE0-D3(BJ)": -36.9, "r²SCAN-D4": -40.5, "LC-ωPBE-D3(BJ)": -37.2, "CCSD(T)": -36.2, "ωB97M-V in C-PCM": -35.8}, {"member": "Si(NH₂)₃–NHSiH₃", "ωB97M-V": -86.1, "PBE0-D3(BJ)": -81.1, "r²SCAN-D4": -89.2, "LC-ωPBE-D3(BJ)": -81.9, "CCSD(T)": -83.0, "ωB97M-V in C-PCM": -86.6}, {"member": "Si(NH₂)₃–N(SiH₃)₂", "ωB97M-V": -86.0, "PBE0-D3(BJ)": -80.4, "r²SCAN-D4": -90.2, "LC-ωPBE-D3(BJ)": -79.3, "CCSD(T)": -84.6, "ωB97M-V in C-PCM": -86.5}, {"member": "Si(NH₂)₃–CH₂SiH₃", "ωB97M-V": -148.0, "PBE0-D3(BJ)": -139.4, "r²SCAN-D4": -152.6, "LC-ωPBE-D3(BJ)": -141.3, "CCSD(T)": -145.9, "ωB97M-V in C-PCM": -149.8}], "agreement": {"margin": 4.0, "all methods": {"on_each_member's_sign": {"agree": 4, "disagree": 0}, "on_each_pair's_order": {"agree": 5, "disagree": 0, "too_close_to_tell": 1}}, "PBE0-D3(BJ) against ωB97M-V": {"on_each_member's_sign": {"agree": 4, "disagree": 0}, "on_each_pair's_order": {"agree": 5, "disagree": 0, "too_close_to_tell": 1}, "mean_difference": 5.4, "mean_absolute_difference_as_percent_of_the_mean_size": 6.0, "mean_absolute_difference_in_changes_between_members_as_percent_of_their_mean_size": 5.9}, "r²SCAN-D4 against ωB97M-V": {"on_each_member's_sign": {"agree": 4, "disagree": 0}, "on_each_pair's_order": {"agree": 5, "disagree": 0, "too_close_to_tell": 1}, "mean_difference": -3.28, "mean_absolute_difference_as_percent_of_the_mean_size": 3.6, "mean_absolute_difference_in_changes_between_members_as_percent_of_their_mean_size": 3.5}, "LC-ωPBE-D3(BJ) against ωB97M-V": {"on_each_member's_sign": {"agree": 4, "disagree": 0}, "on_each_pair's_order": {"agree": 5, "disagree": 0, "too_close_to_tell": 1}, "mean_difference": 4.92, "mean_absolute_difference_as_percent_of_the_mean_size": 5.5, "mean_absolute_difference_in_changes_between_members_as_percent_of_their_mean_size": 5.0}, "CCSD(T) against ωB97M-V": {"on_each_member's_sign": {"agree": 4, "disagree": 0}, "on_each_pair's_order": {"agree": 5, "disagree": 0, "too_close_to_tell": 1}, "mean_difference": 2.42, "mean_absolute_difference_as_percent_of_the_mean_size": 2.7, "mean_absolute_difference_in_changes_between_members_as_percent_of_their_mean_size": 1.9}, "ωB97M-V in C-PCM against ωB97M-V": {"on_each_member's_sign": {"agree": 4, "disagree": 0}, "on_each_pair's_order": {"agree": 5, "disagree": 0, "too_close_to_tell": 1}, "mean_difference": 0.175, "mean_absolute_difference_as_percent_of_the_mean_size": 1.8, "mean_absolute_difference_in_changes_between_members_as_percent_of_their_mean_size": 4.9}}}]}